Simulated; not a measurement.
{"formula": "CaY5Au6", "space_group": "Cmmm", "property": "orbital make-up of the electronic states", "method": {"name": "r²SCAN, with Löwdin's projections of the states", "program": "our DFT code", "known_error": "In our tests on 61 crystals, our DFT code and VASP agreed within 0.05 eV on a centre and 1 point on a share nine times in ten, but another choice of orbitals often changes a share by 10 to 60% of itself, and typically moves a centre by 0.1 eV, or by 0.3 for an early metal's d and 0.7 for a metal's p."}, "notes": ["Our DFT code projects the states on free atoms' orbitals, made orthogonal by Löwdin's method, and our own script averages over energy, so counts and shares are approximate.", "A shell's centre is the mean energy of the middle 80% of its filled states, over all its element's atoms, and its marks are the means around their 10% and 90% points. Its count includes its share of the bonds, so a formally empty shell has one too.", "Energies are from the Fermi level, and states are counted down to −12 eV, or −17 for Y 4d. A shell may have gaps between its marks, so its centre is a mean and needn't be a level. Weight in a distant band can pull a mark far out, and the centre too.", "Densities of states are of both spins, and are converged to about 5%, except beside narrow peaks and in dips. Those at the Fermi level are averaged over about 0.1 eV, so beside a steep edge they take in its tail.", "The rest of the states lies in shells that aren't named, such as most elements' outer s, or in no orbital, as between the atoms. Most metals' empty p shells aren't projected on, so their neighbours' counts and shares take in part of that weight.", "The empty d shell of Ca is projected on for the shares, and not for the counts.", "The d shells of Ca and Y are wide enough to take in part of the neighbours' states, so their weight in the filled states and at the Fermi level can be too high.", "These states are calculated without spin–orbit coupling, which would split Au 5d."], "values": {"filled_shells": {"Y 4d": {"electrons_per_atom": 2.2, "centre_eV": -2.6, "lower_mark_eV": -5.6, "upper_mark_eV": -0.3}, "Au 5d": {"electrons_per_atom": 9.6, "centre_eV": -5.0, "lower_mark_eV": -5.6, "upper_mark_eV": -4.1}}, "states_at_the_fermi_level_per_eV_per_atom": 0.54, "mean_states_per_eV_per_atom_in_ranges_from_the_fermi_level": {"−1.5 to 0 eV": 0.53, "−0.3 to 0 eV": 0.57, "0 to 0.3 eV": 0.57, "0 to 1.5 eV": 0.75}, "shares_at_the_fermi_level_percent": {"Y 4d": 53, "Au 5d": 7, "Ca 3d": 5, "the rest": 34}, "states_at_the_fermi_level_per_eV_per_atom_of_its_element": {"Ca 3d": 0.36, "Y 4d": 0.69, "Au 5d": 0.078}}, "structure": {"cell": {"a": 5.064, "b": 15.2, "c": 7.197}, "sites": [["Ca", "2a", 0, 0, 0], ["Y", "2d", 0, 0, 0.5], ["Y", "4i", 0, 0.3359, 0], ["Y", "4j", 0, 0.3339, 0.5], ["Au", "4l", 0, 0.5, 0.2626], ["Au", "8n", 0, 0.1719, 0.2522]], "relaxed_in": "r²SCAN", "starting_structure": "a calculated one from the Alexandria database"}, "ground_state": {"method": "r²SCAN", "program": "our DFT code", "energy_above_hull_meV_per_atom": 35, "magnetic_order": "none"}, "notes_on_the_results": {"notes": ["Within 1.5 eV of the Fermi level the density of states, per eV and atom and averaged over about 0.1 eV, is highest (1.24) at +0.90 eV. It stays above half of that from +0.53 to +1.33 eV. Within 1.5 eV of the Fermi level it is lowest (0.22) at the lower end of that range."]}, "run_times": {"this_property": ["Our DFT code, r²SCAN single point with density of states, 2 runs (12 atoms, 320 k-points, 1,764-point k-mesh for the density of states): 47 to 55 s each on 16 vCPUs (AMD EPYC).", "Of these, the runs added for the analysis of the shells (methods run: r²SCAN) used 15 vCPU-minutes.", "Of these, the runs added for the analysis of the Fermi level (methods run: r²SCAN) used 13 vCPU-minutes.", "A calculation may also rest on runs that weren't added for it."]}}